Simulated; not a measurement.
{"conductor": "Mo (bcc)", "boundary": "Σ19 (116)[1-10] symmetric tilt boundary", "disorientation_deg": 26.5, "guest": "S", "series": ["The resistance that guests add to the Σ19 (116)[1-10] symmetric tilt boundary of Mo (bcc)", "The resistance that S adds to conductors' grain boundaries"], "method": "Landauer transmission at zero bias between two semi-infinite perfect crystals, from plane-wave PAW DFT in our DFT code, in r²SCAN, PBEsol and LAK (the meta-GGA of Lebeda, Aschebrock and Kümmel), all on one structure. The junction's potential comes from a slab of 98 atoms, with about 15 Å or more of each crystal, k-points that span 38 Å or more, a Gaussian smearing of 0.1 eV and no search for lower electronic states. Each crystal's potential comes from a bulk run of its own. The plane waves fade out smoothly around 450 eV in r²SCAN, 300 eV in PBEsol and 570 eV in LAK. The conductance per area, G, is averaged over the electrons' energies at 300 K, with the atoms at rest, and is summed over 929 inequivalent k-points in r²SCAN, which the program refined. With G₁ and G₂ the perfect crystals' ballistic conductances, the specific resistance is 1/G − (1/G₁ + 1/G₂)/2, a formula that takes the arriving electrons' directions to be randomised. 1 fΩ m² is 10⁻¹⁵ Ω m². Those sizes and methods are of the cell with 3.27 guests per nm². The clean boundary has the same cutoffs, in its own repeat.", "structure_found_by": "The clean boundary is flat, ordered and at 0 K. 2,052 trials on interatomic potentials, ranked by the learned potential PET-MAD, proposed its forms. r²SCAN relaxed the best in a periodic bicrystal, whose boundaries are about 14 Å apart, and this is the lowest that ended soundly, or the simplest that ties with it. It was then set between two perfect crystals at r²SCAN's lattice, which were held at the offset of that bicrystal's grains, and r²SCAN relaxed the 20 Å between them again, in a slab with about 7 Å or more of each. At 1.63 guests per nm², a learned potential proposed the guest's sites, r²SCAN relaxed 6 of them, and the lowest sound one was taken. Each denser cell starts from that site in a smaller repeat, with no new search, so it needn't be the lowest form at its coverage, and whether it would form wasn't calculated. Every cell was relaxed as a bicrystal with guests at one of its two boundaries, whose grains could part and slide, and then between perfect crystals as the clean one was. The guests are an ordered array, and not a random one. The dilute guest had no moment over 0.1 μB, so no cell has spin.", "tests": "On 15 ordered grain boundaries in 11 conductors, 25 Å of each crystal in the slab changed the resistance by at most 0.5%. Relaxing a region about 10 Å thicker around each of those boundaries changed its resistance by at most 2%. As a second code, SIESTA with TBtrans repeated 200 of our smaller ordered boundaries in PBEsol, on the same structures and by the same formula. Of those, 95 had a guest, and 183 were drawn at random. It gave no result on 2 more. Our DFT code's whole resistance differed from SIESTA's by a median 1.3%, and by at most 20%. In seven null tests, in which the guest was the host's own atom in a shaken supercell, the resistance came within 1.5% of the clean boundary's, and our margin for a real change is twice that. Without the refined run, what the guests add in the main method moved by a median 0.2% of the clean boundary's resistance, and by at most 3%, in 51 cells of 19 cases. A null test at copper's coherent twin was then 3.6% off, so without that run the margin is 7% at a boundary that reflects under a tenth.", "lab_check": "We found no usable measurement of what a known amount of an impurity adds to a boundary's resistance. On elemental metals' clean boundaries this method missed its lab check, as in earlier studies, since real polycrystals resisted up to several times as much.", "the_dilute_site": {"about": "In r²SCAN, PBEsol and RPBE, on r²SCAN's structures, scaled to each method's lattice, at a fixed length and at 0 K. A negative energy favours the boundary over the guest's lowest site in the bulk. In 20 tests, twice the area moved such an energy by about 0.04 eV on average (3 to 6% of the mean size), and by 0.2 eV at most. The lab check above isn't of these energies.", "sort": "an added atom", "distance_from_the_boundary's_plane_A": 0.52, "segregation_energy_eV": {"r²SCAN": -3.31, "PBEsol": -3.01, "RPBE": -2.96}}, "by_coverage": [{"guests_per_nm2": 1.63, "guests'_spacing_along_their_rows_and_between_those_A": [8.2, 7.5], "doubts": ["Some of these results are doubtful; see the notes after them."], "results": {"r²SCAN": {"specific_resistance_fOhm_m2": 0.921, "conductance_per_fOhm_m2": 0.5776, "perfect_crystal's_ballistic_conductance_per_fOhm_m2": 1.23, "percent_of_channels_reflected": 53.2, "program's_estimate_of_the_k_sum's_error_in_the_conductance_percent": 0.9}, "PBEsol": {"specific_resistance_fOhm_m2": 0.881, "conductance_per_fOhm_m2": 0.5997, "perfect_crystal's_ballistic_conductance_per_fOhm_m2": 1.27, "percent_of_channels_reflected": 52.8, "program's_estimate_of_the_k_sum's_error_in_the_conductance_percent": 0.9}, "LAK": {"specific_resistance_fOhm_m2": 0.976, "conductance_per_fOhm_m2": 0.5506, "perfect_crystal's_ballistic_conductance_per_fOhm_m2": 1.19, "percent_of_channels_reflected": 53.7, "program's_estimate_of_the_k_sum's_error_in_the_conductance_percent": 0.8}}, "clean_boundary's_specific_resistance_fOhm_m2": {"r²SCAN": 0.851, "PBEsol": 0.82, "LAK": 0.897}, "added_resistance_fOhm_m2": {"r²SCAN": 0.07, "PBEsol": 0.061, "LAK": 0.079}, "added_as_percent_of_the_clean": {"r²SCAN": 8, "PBEsol": 7, "LAK": 9}, "agreement": "All 3 methods with a value have it raise the resistance, by 7% to 9%.", "in_r²SCAN": {"guest's_neighbours_within_1.25_times_its_shortest_bonds_A": {"Mo": [2.4, 2.47, 2.48, 2.53, 2.54, 2.57, 2.66]}, "widening_over_the_clean_boundary_A": 0.13, "grains'_slide_from_the_start_A": 0.07, "largest_change_in_a_distance_under_3.5_A_from_the_start_A": 0.03, "guest's_Bader_charge_e": -1.15}, "notes_on_the_results": {"doubts": ["In r²SCAN and PBEsol and LAK this cell or the clean one lacks the second, refined self-consistent run, so their difference is less sure."]}}, {"guests_per_nm2": 3.27, "guests'_spacing_along_their_rows_and_between_those_A": [4.5, 6.9], "doubts": ["Some of these results are doubtful; see the notes after them."], "results": {"r²SCAN": {"specific_resistance_fOhm_m2": 1.18, "conductance_per_fOhm_m2": 0.503, "perfect_crystal's_ballistic_conductance_per_fOhm_m2": 1.24, "percent_of_channels_reflected": 59.4, "program's_estimate_of_the_k_sum's_error_in_the_conductance_percent": 0.8}, "PBEsol": {"specific_resistance_fOhm_m2": 1.14, "conductance_per_fOhm_m2": 0.5189, "perfect_crystal's_ballistic_conductance_per_fOhm_m2": 1.27, "percent_of_channels_reflected": 59.3, "program's_estimate_of_the_k_sum's_error_in_the_conductance_percent": 0.8}, "LAK": {"specific_resistance_fOhm_m2": 1.23, "conductance_per_fOhm_m2": 0.4847, "perfect_crystal's_ballistic_conductance_per_fOhm_m2": 1.19, "percent_of_channels_reflected": 59.4, "program's_estimate_of_the_k_sum's_error_in_the_conductance_percent": 0.8}}, "clean_boundary's_specific_resistance_fOhm_m2": {"r²SCAN": 0.851, "PBEsol": 0.82, "LAK": 0.897}, "added_resistance_fOhm_m2": {"r²SCAN": 0.33, "PBEsol": 0.323, "LAK": 0.329}, "added_as_percent_of_the_clean": {"r²SCAN": 39, "PBEsol": 39, "LAK": 37}, "agreement": "All 3 methods with a value have it raise the resistance, by 37% to 39%.", "in_r²SCAN": {"guest's_neighbours_within_1.25_times_its_shortest_bonds_A": {"Mo": [2.36, 2.37, 2.44, 2.45, 2.5, 2.54, 2.62]}, "widening_over_the_clean_boundary_A": 0.29, "grains'_slide_from_the_start_A": 0.39, "largest_change_in_a_distance_under_3.5_A_from_the_start_A": 0.95, "guest's_Bader_charge_e": -1.24}, "notes_on_the_results": {"doubts": ["From its start at the searched site the grains slid by 0.4 Å, and neighbours' distances changed by up to 0.9 Å. So the boundary has changed its form, and the added resistance includes that.", "In r²SCAN and PBEsol and LAK this cell or the clean one lacks the second, refined self-consistent run, so their difference is less sure."]}}], "the_boundary": {"about": "In r²SCAN, for the clean boundary in the periodic bicrystal. A bond joins atoms within 3.8 Å. An atom is disturbed if its neighbours lie, as a root mean square, over a tenth of the shortest bond from their places in either grain.", "lattice_constants_A": [3.151, 3.151, 3.151], "energy_J_m2": 2.155, "excess_volume_A3_per_A2": 0.3, "repeat's_area_A2": 30.6, "the_boundary's_plane_is": "no mirror or glide plane", "disturbed_atoms_per_nm2": 32.7, "net_bonds_missing_per_nm2": 13.1, "shortest_distances_A": {"bicrystal": {"Mo–Mo": 2.55}, "bulk": {"Mo–Mo": 2.73}}}, "structure_at_3.27_guests_per_nm2": {"guest's_place_among_the_atoms_between_counted_from_0": 22, "repeat_in_the_plane_A": [[4.4559, 0.0, 0.0], [0.0, 6.867, 0.0]], "lower_crystal": {"fills_the_heights_below_A": 4.019, "vectors_A": [[-4.4559, 0.0, 0.0], [0.0, -6.867, 0.0], [2.2279, 2.1685, 0.5111]], "atoms_A": [["Mo", 3.352, 3.537, 6.83]]}, "atoms_between_A": [["Mo", 1.125, 6.429, 4.274], ["Mo", 3.353, 1.734, 4.781], ["Mo", 1.125, 3.904, 5.296], ["Mo", 3.354, 6.074, 5.808], ["Mo", 1.127, 1.376, 6.317], ["Mo", 3.355, 3.541, 6.831], ["Mo", 1.128, 5.711, 7.343], ["Mo", 3.356, 1.011, 7.854], ["Mo", 1.128, 3.18, 8.369], ["Mo", 3.357, 5.355, 8.87], ["Mo", 1.132, 0.651, 9.39], ["Mo", 3.356, 2.818, 9.902], ["Mo", 1.128, 4.996, 10.395], ["Mo", 3.357, 0.299, 10.934], ["Mo", 1.127, 2.457, 11.444], ["Mo", 3.356, 4.66, 11.899], ["Mo", 1.151, 6.854, 12.406], ["Mo", 3.351, 2.086, 13.001], ["Mo", 1.103, 4.267, 13.376], ["Mo", 3.428, 6.498, 14.068], ["Mo", 1.084, 1.762, 14.711], ["Mo", 3.265, 3.848, 14.848], ["S", 1.242, 6.146, 14.923], ["Mo", 0.979, 4.017, 16.291], ["Mo", 3.21, 1.847, 16.499], ["Mo", 0.881, 6.631, 17.202], ["Mo", 3.172, 4.399, 17.715], ["Mo", 0.946, 2.197, 18.122], ["Mo", 3.159, 0.07, 18.639], ["Mo", 0.937, 4.772, 19.22], ["Mo", 3.165, 2.59, 19.665], ["Mo", 0.929, 0.434, 20.219], ["Mo", 3.162, 5.127, 20.724], ["Mo", 0.937, 2.953, 21.212], ["Mo", 3.164, 0.777, 21.72], ["Mo", 0.937, 5.482, 22.253], ["Mo", 3.164, 3.31, 22.75], ["Mo", 0.934, 1.147, 23.274], ["Mo", 3.163, 5.846, 23.783], ["Mo", 0.936, 3.67, 24.289]], "upper_crystal": {"fills_the_heights_above_A": 24.546, "vectors_A": [[4.4559, 0.0, 0.0], [0.0, 6.867, 0.0], [-2.2279, -2.1685, 0.5111]], "atoms_A": [["Mo", 0.936, 2.95, 21.224]]}}, "run_times": ["r²SCAN relaxation between two leads, in our DFT code (67 atoms): 13 s on one H200.", "r²SCAN relaxation of a bicrystal and its third vector, in our DFT code (109 atoms): 15 s on one H100.", "r²SCAN relaxation of a bicrystal and its third vector, in our DFT code (108 atoms): 139 s on 32 vCPUs (Intel Xeon).", "r²SCAN relaxation between two leads, in our DFT code, 2 runs (68 to 135 atoms): 12 to 17 s each on one H100.", "r²SCAN transmission in our DFT code, 2 runs (98 to 195 atoms): 104 to 251 s each on one H100.", "PBEsol transmission in our DFT code, 3 runs (97 to 195 atoms): 62 to 259 s each on one H100.", "LAK transmission in our DFT code, 2 runs (98 to 195 atoms): 137 to 413 s each on one H100.", "r²SCAN transmission in our DFT code (97 atoms): 1,720 s on 32 vCPUs (Intel Xeon).", "LAK transmission in our DFT code (97 atoms): 2,414 s on 32 vCPUs (Intel Xeon).", "r²SCAN relaxation of a bicrystal and its third vector, in our DFT code, 2 runs (54 to 55 atoms): 66 to 220 s each on 16 vCPUs (AMD EPYC, AMD EPYC 9755)."]}